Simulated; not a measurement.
{"formula": "AgZn3F8", "space_group": "Cm", "property": "magnetic ground state among collinear orders", "method": {"name": "r²SCAN", "program": "dft", "known_error": "On insulators without a U in our tests, it told rightly whether a magnet has a net moment or is an antiferromagnet in 124 of 135, missed measured ordered moments by 0.4 μB on average, and gave an order to 9 of 22 that really have none. Its competing phases and elements may have used any of our builds. Put on one zero, their energies agreed within 0.13 meV per atom in nine of ten, but about one magnetic run in fifty ended in another state."}, "notes": ["The moments are spins alone, and a site's is that within a sphere whose radius is about 0.4 of its atom's shortest bond.", "A label such as F1 counts that element's sites, in the structure's order."], "caution": "Some of these results are doubtful; see the notes after them.", "values": {"magnetic_order": "ferromagnetic", "kind_of_order_is_decided_in_this_method": false, "net_moment_μB_per_formula_unit": 1.0, "magnetisation_T": 0.073, "site_moments_μB": {"Ag": 0.53, "F1": 0.16, "F4": 0.04, "F5": 0.05, "F7": 0.09}, "list_of_orders": [{"order": "spins opposed in none of the Ag–Ag pairs at 3.99 Å, none at 6.46 Å and all at 6.55 Å", "energy_meV_per_magnetic_atom": 0.0}, {"order": "parallel spins", "energy_meV_per_magnetic_atom": 0}, {"order": "spins opposed in none of the Ag–Ag pairs at 3.99 Å, all at 6.46 Å and none at 6.55 Å", "energy_meV_per_magnetic_atom": 0.1}, {"order": "spins opposed in none of the Ag–Ag pairs at 3.99 Å, all at 6.46 Å and all at 6.55 Å", "energy_meV_per_magnetic_atom": 0.2}, {"order": "spins opposed in all of the Ag–Ag pairs at 3.99 Å, none at 6.46 Å and half at 6.55 Å", "energy_meV_per_magnetic_atom": 0.9}]}, "structure": {"cell": {"a": 12.468, "b": 3.994, "c": 6.457, "beta": 96.57}, "sites": [["Ag", "2a", 0, 0, 0], ["Zn", "2a", 0.1408, 0, 0.4745], ["Zn", "2a", 0.308, 0, 0.8685], ["Zn", "2a", 0.4462, 0, 0.4643], ["F", "2a", 0.1461, 0, 0.1707], ["F", "2a", 0.1538, 0, 0.783], ["F", "2a", 0.299, 0, 0.5367], ["F", "2a", 0.4052, 0, 0.1474], ["F", "2a", 0.4733, 0, 0.7868], ["F", "2a", 0.6087, 0, 0.4561], ["F", "2a", 0.8359, 0, 0.8728], ["F", "2a", 0.9716, 0, 0.4378]], "relaxed_in": "r²SCAN", "starting_structure": "a calculated one from the Alexandria database"}, "ground_state": {"method": "r²SCAN", "program": "dft", "energy_above_hull_meV_per_atom": 94}, "notes_on_the_results": {"notes": ["By their coarse meshes of k-points, the list's energies can be several meV off.", "The lowest orders that were compared lie within 1 meV per magnetic atom of each other, so in this method the crystal would order only below about 10 K, if at all, unless other pairs of spins couple more strongly.", "The magnetic order is undecided, since the lowest states are too close to rank with confidence. One of them has opposed spins and no net moment, and the values are for another.", "This is the lowest state found from seven collinear starts. The list's distances and energies, per Ag, are from rougher runs with fewer k-points, on the structure relaxed from parallel spins. With the full k-points, and relaxed only where that promised a gain, the best other state lies within 0.1 meV per Ag of it. The gap depends on the order: in r²SCAN and on the same k-points, another state, with opposed spins and no net moment, has a gap that is 0.05 eV wider. The list leaves out further states, from +0.9 up.", "Without a U, the gap in r²SCAN of a compound with moments on an open d shell can be several times too narrow."]}}